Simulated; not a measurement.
{"material": "AlN with Ca on 8.33% of the cation sites and Zr on 8.33% of the cation sites, as a (0001) film at -1% biaxial strain", "series": ["AlN with 4 X on cation sites and 4 Zr on cation sites, in a cell of 48 formula units, as a film at -1% strain: the element X changes", "AlN with 4 Ca on cation sites and 4 X on cation sites, in a cell of 48 formula units, as a film at -1% strain: the element X changes", "AlN with 4 Ca on cation sites and 4 Zr on cation sites, in a cell of 48 formula units, as a film: the strain changes", "AlN with n Ca on cation sites and n Zr on cation sites, in a cell of 48 formula units, as a film at -1% strain: the number n changes"], "method": "Plane-wave PAW DFT in our DFT code, with static nuclei, in a neutral periodic cell of 48 formula units, Al40Ca4Zr4N48. Structures were searched with the learned potential PET-MAD, which also proposed the steps, and relaxed on r²SCAN+rVV10's forces at the k-point (¼, ¼, ¼). Values in r²SCAN, PBEsol and LDA are each relaxed again in that functional, on its own lattice, and HSE06's are single points on the r²SCAN+rVV10 structures. Energies, gaps and charges are taken on four k-points that include Γ, after a search for lower electronic states, which also tries spin in the main method, and in the others if the gap is narrow. A gap is between the last filled and the first empty level there, a defect's included. The smooth cutoff is centred at 570 eV, or 510 eV in HSE06. The film is a bulk cell with no surfaces, whose plane is held at this strain from the same composition's stress-free wurtzite phase (positive is tensile). Its height is free. The cations are in one fixed quasi-random arrangement. Coordinations are Hoppe's effective ones, with their weighted bond lengths. The layered structure is the wurtzite's own cell, relaxed with each column's mean buckling held at zero, so it needn't be a minimum. Two cells' levels are lined up by the mean electrostatic potential at their N atoms. There is no vibrational, surface or interface energy.", "known_errors": ["The checks against measurements give mean differences, for r²SCAN+rVV10 unless another method is named. Our marks were set beforehand. A value's is in brackets, and changes between compositions or stresses have to be within 50% of their size, with 80% going the right way.", "The lattice constant a, against AlScN and GaScN films: 0.8% off on 13 values (mark 1%); the changes are 31% off; 9 of 9 go the right way. This met our marks.", "The ratio c/a, against AlScN, AlBN, GaScN and ZnMgO films: 0.9% off on 20 values (mark 1.5%); the changes are 33% off; 12 of 12 go the right way. This met our marks.", "The HSE06 gap, against AlScN, AlBN, AlYN and ZnMgO films: 12% off on 13 values (mark 10%); the changes are 39% off; 7 of 8 go the right way. This missed our marks.", "The dopant's share past which rock salt is lower than wurtzite, against where it first appears in films: 33% off on 4 values (mark 25%). This missed our marks. It's 49% against 35 to 40% in AlScN, 37% against 58% in ZnMgO, and 19% against 30% in AlCrN.", "Other dopants weren't checked, nor the effects of vacancies or strain.", "VASP's r²SCAN+rVV10 differs by 1% on 7 energies (of 339 meV per formula unit on average).", "In undoped crystals, on 33 energies (of 350 meV per formula unit on average), the differences from the RPA are 3% for r²SCAN+rVV10, 5% for r²SCAN, 9% for PBEsol, 6% for LDA and 4% for HSE06.", "A doped cell's stress-free phases are searched twice, the second time harder. So a lower form may remain.", "Another quasi-random arrangement of the dopants changed 36 energies between phases by 5% on average, and 27 meV per formula unit at most."], "energy_over_the_wurtzite_phase_meV_per_formula_unit": {"layered hexagonal (held flat)": {"r²SCAN+rVV10": 432.9, "r²SCAN": 436.1, "PBEsol": 389.4, "LDA": 395.8, "HSE06": 426.6, "methods_agree_on_the_sign": "yes"}}, "lowest_of_these": {"r²SCAN+rVV10": "wurtzite", "r²SCAN": "wurtzite", "PBEsol": "wurtzite", "LDA": "wurtzite", "HSE06": "wurtzite"}, "changes": {"from": "AlN with Ca on 8.33% of the cation sites and Zr on 8.33% of the cation sites, as a (0001) film at 0% biaxial strain", "the layered hexagonal (held flat) phase's energy over the wurtzite phase's, in meV per formula unit": {"r²SCAN+rVV10": 70.4, "r²SCAN": 68.4, "PBEsol": 69.8, "LDA": 72.8, "HSE06": 69.1, "methods_agree_on_the_sign": "yes"}, "the wurtzite phase's gap, in eV": {"r²SCAN+rVV10": 0.0, "r²SCAN": -0.01, "PBEsol": 0.0, "LDA": 0.0, "HSE06": 0.0, "methods_agree_on_the_sign": "too close to tell"}, "the wurtzite phase's last filled and first empty levels, in eV": {"HSE06": [-0.03, -0.03]}}, "phases": {"wurtzite": {"search": "PET-MAD relaxed 17 starts, of which 17 kept this phase, and r²SCAN+rVV10 refined 1.", "r²SCAN+rVV10": {"a_A": 3.174, "c_A": 5.088, "c_over_a": 1.603, "mean_u": 0.383, "least_and_most_buckling_of_a_column_A": [0.27, 0.7], "volume_per_cation_site_A3": 22.2, "by_element": {"Al": {"coordination": 3.9, "bond_A": 1.893, "bader_charge_e": 2.49}, "Ca": {"coordination": 4.0, "bond_A": 2.241, "bader_charge_e": 1.43}, "Zr": {"coordination": 4.1, "bond_A": 2.062, "bader_charge_e": 2.29}, "N": {"coordination": 3.7, "bond_A": 1.91, "bader_charge_e": -2.39}}, "mean_stress_in_the_plane_GPa": -3.8}, "r²SCAN": {"a_A": 3.179, "c_A": 5.096}, "PBEsol": {"a_A": 3.181, "c_A": 5.09}, "LDA": {"a_A": 3.157, "c_A": 5.047}, "gap_eV": {"r²SCAN+rVV10": 2.63, "r²SCAN": 2.64, "PBEsol": 2.26, "LDA": 2.24, "HSE06": 3.46}}, "layered hexagonal (held flat)": {"r²SCAN+rVV10": {"a_A": 3.174, "c_A": 4.631, "c_over_a": 1.459, "mean_u": 0.5, "least_and_most_buckling_of_a_column_A": [0.0, 0.0], "volume_per_cation_site_A3": 20.21, "by_element": {"Al": {"coordination": 3.3, "bond_A": 1.816, "bader_charge_e": 2.51}, "Ca": {"coordination": 4.4, "bond_A": 2.159, "bader_charge_e": 1.35}, "Zr": {"coordination": 4.1, "bond_A": 2.034, "bader_charge_e": 2.31}, "N": {"coordination": 3.2, "bond_A": 1.837, "bader_charge_e": -2.4}}, "mean_stress_in_the_plane_GPa": -32.8}, "r²SCAN": {"a_A": 3.179, "c_A": 4.66}, "PBEsol": {"a_A": 3.181, "c_A": 4.598}, "LDA": {"a_A": 3.157, "c_A": 4.546}, "gap_eV": {"r²SCAN+rVV10": 2.02, "r²SCAN": 2.07, "PBEsol": 1.57, "LDA": 1.52, "HSE06": 2.74}, "last_filled_and_first_empty_levels'_shifts_from_the_wurtzite_phase_eV": {"HSE06": [0.83, 0.11]}}}, "r²SCAN+rVV10_structure_of_the_wurtzite_phase": {"cell_A": [[9.523, 0.0, 0.0], [0.0, 10.997, 0.0], [0.0, 0.0, 10.176]], "fractional_positions": {"Al": "0.0006 0.9994 0.9981; 0.1637 0.2466 0.9956; 0.0006 0.1618 0.2484; 0.1607 0.4062 0.2495; 0.9969 0.9983 0.5011; 0.1583 0.2506 0.4998; 0.9968 0.1650 0.7484; 0.1610 0.4081 0.7495; 0.0074 0.5030 0.9933; 0.1576 0.7558 0.0026; 0.0014 0.6726 0.2550; 0.1594 0.9261 0.2503; 0.9944 0.5017 0.5097; 0.1561 0.7576 0.5026; 0.9982 0.6686 0.7490; 0.1588 0.9187 0.7539; 0.3297 0.9978 0.9954; 0.5004 0.2531 0.0041; 0.3306 0.1734 0.2443; 0.5056 0.4029 0.2476; 0.5044 0.2457 0.4948; 0.3312 0.1574 0.7522; 0.3285 0.4910 0.0155; 0.4986 0.7513 0.9984; 0.5044 0.9295 0.2564; 0.5077 0.7556 0.5081; 0.4977 0.9158 0.7514; 0.8318 0.2522 0.9897; 0.6685 0.1593 0.2556; 0.6722 0.9963 0.5037; 0.8341 0.2459 0.5048; 0.6651 0.1646 0.7422; 0.8378 0.4182 0.7533; 0.6653 0.5013 0.9966; 0.8427 0.7512 0.9929; 0.8383 0.9237 0.2562; 0.6764 0.5004 0.5116; 0.8379 0.7524 0.5087; 0.6749 0.6717 0.7502; 0.8403 0.9151 0.7485", "Ca": "0.3330 0.0110 0.4968; 0.5041 0.4008 0.7543; 0.3293 0.6668 0.7606; 0.6674 0.0046 0.9886", "Zr": "0.3265 0.6729 0.2308; 0.3303 0.4893 0.4819; 0.8416 0.4126 0.2468; 0.6715 0.6764 0.2506", "N": "0.9975 0.0038 0.1865; 0.1587 0.2480 0.1828; 0.9968 0.1643 0.4376; 0.1362 0.4108 0.4322; 0.9982 0.0046 0.6878; 0.1626 0.2439 0.6901; 0.9970 0.1663 0.9370; 0.1681 0.4135 0.9407; 0.0162 0.5107 0.1831; 0.1485 0.7640 0.1891; 0.9958 0.6624 0.4409; 0.1422 0.9101 0.4294; 0.0017 0.4994 0.6962; 0.1419 0.7628 0.6838; 0.0045 0.6643 0.9377; 0.1634 0.9172 0.9452; 0.3318 0.0042 0.1958; 0.5066 0.2413 0.1909; 0.3287 0.2082 0.4229; 0.5275 0.4117 0.4373; 0.3264 0.9935 0.7152; 0.4943 0.2145 0.6716; 0.3339 0.1689 0.9442; 0.4956 0.4215 0.9750; 0.3321 0.4811 0.2126; 0.5029 0.7698 0.1850; 0.3332 0.6799 0.4433; 0.5232 0.9073 0.4361; 0.3108 0.4824 0.6719; 0.5229 0.7577 0.6875; 0.3268 0.6605 0.9955; 0.4759 0.9022 0.9340; 0.6727 0.9994 0.2096; 0.8328 0.2377 0.1826; 0.6725 0.1642 0.4421; 0.8350 0.4143 0.4494; 0.6724 0.9974 0.6974; 0.8341 0.2527 0.6903; 0.6625 0.2002 0.9223; 0.8382 0.4219 0.9483; 0.6612 0.4980 0.1874; 0.8482 0.7590 0.1853; 0.6728 0.6640 0.4507; 0.8357 0.9137 0.4447; 0.6900 0.5113 0.6926; 0.8372 0.7508 0.6925; 0.6686 0.6685 0.9476; 0.8591 0.9050 0.9299"}}, "run_times": ["one phase's search with PET-MAD, and its r²SCAN+rVV10 relaxations in our DFT code, 2 runs (96 atoms): 150 to 359 s each on 4 vCPUs (AMD EPYC).", "one phase's r²SCAN+rVV10 relaxations in our DFT code as a clamped film, with starts and steps from PET-MAD (96 atoms): 168 s on 4 vCPUs (AMD EPYC).", "one route's r²SCAN+rVV10 relaxations and elastic bands in our DFT code, with starts and steps from PET-MAD (96 atoms): 969 s on 4 vCPUs (AMD EPYC).", "r²SCAN+rVV10 single points in our DFT code, with a search for lower electronic states and Bader charges (96 atoms): 312 s on 8 vCPUs (AMD EPYC).", "the phases, bands and saddle relaxed again in r²SCAN, in our DFT code, with steps from PET-MAD (96 atoms): 419 s on 8 vCPUs (AMD EPYC 9755).", "r²SCAN single points in our DFT code, with a search for lower electronic states (96 atoms): 195 s on 8 vCPUs (AMD EPYC 9755).", "the phases, bands and saddle relaxed again in PBEsol, in our DFT code, with steps from PET-MAD (96 atoms): 384 s on 8 vCPUs (AMD EPYC 9755).", "PBEsol single points in our DFT code, with a search for lower electronic states (96 atoms): 50 s on 8 vCPUs (AMD EPYC 9755).", "the phases, bands and saddle relaxed again in LDA, in our DFT code, with steps from PET-MAD (96 atoms): 505 s on 8 vCPUs (AMD EPYC 9755).", "LDA single points in our DFT code, with a search for lower electronic states (96 atoms): 39 s on 8 vCPUs (AMD EPYC 9755).", "HSE06 single points in our DFT code, with a search for lower electronic states (96 atoms): 27 s on one H100."]}